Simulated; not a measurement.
{"formula": "SrCaAuSi3", "space_group": "Fmmm", "property": "Mössbauer parameters", "of": {"nucleus": "197Au"}, "method": {"name": "r²SCAN", "program": "dft", "known_error": "Those of linear gold(I) were 11 to 38% too small, and those of square-planar gold(III) up to 1.9 mm/s off, most of all where the measured one is near zero."}, "notes": ["Spin–orbit coupling is left out, which can move the gradients at and beside Au. In our tests it moved some heavy elements' by next to nothing, and Bi's in Bi₂Se₃ by over half.", "The line was fitted to shifts from −1.47 to +2.45 mm/s, so one outside that range may be further off."], "values": {"sites": {"Au": {"isomer_shift_mm_per_s": null, "quadrupole_splitting_mm_per_s": 4.06, "Vzz_1e21_V_per_m2": 38.2, "asymmetry": 0.12, "Vzz_axis": "along b"}}}, "structure": {"cell": {"a": 8.299, "b": 9.032, "c": 14.375}, "sites": [["Sr", "8f", 0.25, 0.25, 0.25], ["Ca", "8h", 0, 0.2475, 0], ["Au", "8i", 0, 0, 0.3357], ["Si", "8i", 0, 0, 0.1626], ["Si", "16n", 0.2455, 0, 0.0806]], "relaxed_in": "r²SCAN", "starting_structure": "a calculated one from the Open Quantum Materials Database"}, "ground_state": {"method": "r²SCAN", "program": "dft", "energy_above_hull_meV_per_atom": 11, "magnetic_order": "none"}, "notes_on_the_results": {"notes": ["The parameters are for atoms at rest. Velocities are for the γ ray of 77.3 keV. The splitting has the sign of eQVzz, for the ground level's tabulated quadrupole moment Q of +547 mb (Stone, IAEA, INDC(NDS)-0833, 2021).", "At Au the isomer shift comes out as +4.03 mm/s.", "By Löwdin's projections in the DFT code, Au's d orbitals hold 9.57 electrons, and dxy + dx²−y² − (dxz + dyz)/2 − dz² is −0.07, with z along the axis of Vzz. These counts move charge from anions to cations, so they compare only between sites with like neighbours, and to about 0.03 electron. A positive imbalance makes Vzz more positive, but uneven p orbitals, which aren't counted, often outweigh it.", "The isomer shift is against a source in Pt, from the density at the nucleus by a straight line that is fitted to the measured shifts of 12 sites. It misses those by nearly a fifth of their range, so the shift isn't given as a value."]}, "run_times": {"this_property": ["r²SCAN single point with electric field gradients (12 atoms, 720 k-points): 1.9 min on 4 vCPUs (Intel Xeon).", "r²SCAN single point with electric field gradients on a coarser k-mesh as a check (12 atoms, 360 k-points): 36 s on 4 vCPUs (Intel Xeon).", "r²SCAN single point (12 atoms, 360 k-points): 10 s on 16 vCPUs (AMD EPYC).", "Together these used 13 vCPU-minutes."]}}